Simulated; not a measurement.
{"formula": "Na2O", "space_group": "Fm-3m", "property": "relaxed structure and ground state", "method": {"name": "BLYP", "program": "dft", "in_general": "The crystal is relaxed with density functional theory in a plane-wave PAW code, using BLYP, a GGA functional, with spin. DFT starts from a learned potential's guess (PET-MAD or PET-OMat) where that lies near the starting structure, and from the starting structure too where the guess goes far. A few collinear magnetic orders are tried wherever a moment survives, and the relaxation keeps the starting symmetry unless such an order lowers it. All this is at 0 K, for perfectly ordered crystals, without zero-point energy, spin–orbit coupling, a Hubbard U or long-range dispersion forces."}, "values": {"volume_Å3_per_atom": 14.73, "density_g_per_cm3": 2.33, "formation_energy_eV_per_atom": -1.372, "band_gap_eV": 2.03, "least_direct_gap_eV": 2.03, "magnetic_order": "none"}, "structure": {"cell": {"a": 5.612}, "sites": [["Na", "8c", 0.25, 0.25, 0.25], ["O", "4a", 0, 0, 0]], "relaxed_in": "BLYP", "starting_structure": "a measured one from the Crystallography Open Database", "before_relaxation": {"space_group": "Fm-3m", "cell": {"a": 5.55}, "sites": [["Na", "8c", 0.25, 0.25, 0.25], ["O", "4a", 0, 0, 0]]}}, "measured": ["Measured at an unlisted temperature: a = 5.550 Å (Zintl et al., Zeitschrift für Elektrochemie und angewandte physikalische Chemie 40, 588, 1934; COD 1010876). Cells that old were often given in kX units, and so may be 0.2% too short. The relaxed volume is 3.4% larger."], "notes_on_the_results": {"notes": ["Relaxed Na₂O: space group Fm-3m, 3 atoms in the primitive cell, 14.73 Å³ per atom, 2.33 g/cm³", "Neighbours: Na has 4 O at 2.43 Å [NaO₄ tetrahedron]. O has 8 Na at 2.43 Å [ONa₈ cube]. The shortest Na–Na distance is 2.81 Å.", "Formation energy: −1.372 eV per atom, from bcc Na (space group Im-3m) and O₂ molecules.", "Magnetism: no moments survive from a start with parallel spins.", "Band gap (BLYP): 2.03 eV, direct, at Γ. The valence bands are as high at a point near k = (0.18, 0.18, 0), to within 0.01 eV. Here k is in the reciprocal axes of the conventional cell."]}, "run_times": {"this_calculation": ["BLYP single point, 2 runs (3 atoms): 4 s (6×6×6 k-mesh, spin-polarised) and 4 s (1,024 k-points) on 4 vCPUs (AMD EPYC).", "BLYP relaxation (3 atoms, 6×6×6 k-mesh, 5 steps): 4 s on 4 vCPUs (AMD EPYC).", "BLYP single point with band energies, 2 runs (3 atoms, 6×6×6 k-mesh): 3 s (bands at 9 k-points) and 4 s (bands at 69 k-points) on 4 vCPUs (AMD EPYC).", "Together these used 76 vCPU-seconds."]}}